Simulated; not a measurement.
{"formula": "BiTaO4", "space_group": "Pnc2", "property": "spontaneous polarisation and its reversal", "method": {"name": "r²SCAN, by the Berry phase along a path from a relaxed non-polar structure, at 0 K", "program": "The DFT code, with our own scripts for that structure, the path, the branch and the barrier", "known_error": "In our tests on 22 ferroelectric phases, the polarisation at 0 K was typically 28% from the one measured at finite temperature and usually too high, by half or more in all five with barriers under 5 meV per atom. At worst it was 6.6 times the measured one in SrBi₂Ta₂O₉ and 3.5 times in Sn₂P₂S₆, or 1.9 and 2.3 times other published values, which we took up only after seeing those misses. No measurement tests the barrier or the field."}, "notes": ["The polarisation is the change from the reference, a non-polar structure halfway to the reversed crystal, on the one branch that the Berry phase follows over 7 points of a path from there to the crystal, which are interpolated and not relaxed. It is the charge that this route carries, and one that moves other atoms, or turns whole molecules, can give another size or the opposite sign.", "The reference was relaxed with its symmetry held, and is given with its own axes, origin and order of sites.", "The reference is the top of the path. Another route could be easier.", "Of four far references that were found, DFT was given only the two that a learned potential, PET-OMat, chose after relaxing each itself. No value here is the potential's.", "References were sought only in the crystal's primitive cell. An antipolar order that needs a larger cell wasn't tried, and could lie far lower, even below the crystal.", "Where a cation has a lone pair, as Pb, Bi and Sn can, r²SCAN can greatly overstate the polar distortion, as it did in PbTiO₃ and Sn₂P₂S₆.", "The values leave out spin–orbit coupling.", "The remaining notes are on the crystal's structure and ground state.", "With spin–orbit coupling a gap in r²SCAN is usually too narrow, so it needn't be nearer the real one than the gap without."], "caution": "Some of these results are doubtful; see the notes after them.", "values": {"spontaneous_polarisation_μC_per_cm2": 7.6, "switching_barrier_upper_bound_meV_per_atom": 20.9, "polar_well_depth_upper_bound_meV_per_atom": 20.9, "ideal_switching_field_upper_bound_MV_per_cm": null, "its_components_along_the_axes_μC_per_cm2": {"c": 7.5}, "quanta_between_branches_μC_per_cm2": {"c": 55.7}, "shifts_along_the_polarisation_Å": {"Bi": 0.27, "Ta": -0.31, "O1": 0.2, "O2": -0.2}, "reference_band_gap_eV": 3.22, "reference_energy_above_the_crystal_meV_per_atom": 20.9, "reference_structure": {"space_group": "P4/nbm", "origin_choice": 2, "cell": {"a": 5.501, "c": 5.206}, "sites": [["Bi", "2a", 0.25, 0.25, 0], ["Ta", "2d", 0.75, 0.25, 0.5], ["O", "8m", 0.0642, 0.9358, 0.267]]}}, "structure": {"cell": {"a": 5.431, "b": 5.301, "c": 5.718}, "sites": [["Bi", "2a", 0, 0, 0], ["Ta", "2b", 0.5, 0, 0.3983], ["O", "4c", 0.2023, 0.1644, 0.3031], ["O", "4c", 0.3573, 0.742, 0.1037]], "relaxed_in": "r²SCAN", "starting_structure": "a calculated one from the Alexandria database"}, "ground_state": {"method": "r²SCAN", "program": "dft", "energy_above_hull_meV_per_atom": 61, "magnetic_order": "none"}, "notes_on_the_results": {"notes": ["Those differ slightly, which adds to the error of any difference between the runs, and can by itself fail a check.", "The shifts of the crystal's sites run from the reference to the crystal, and are measured from the mean of the O atoms. The largest shift in any direction is 0.61 Å, of O.", "No switching field is given, since the polarisation, as interpolated over 4 even steps, grows only slowly along part of the path, or falls there.", "The path has a gap at every point that was calculated.", "Another reference, in space group Pmna, lies 204 meV per atom above the crystal. Its unrelaxed path's barrier is 204 meV per atom. By that route the polarisation would be 119 μC/cm² along +c, since other atoms end in other places, and so more or less charge is carried across the crystal.", "Another reference, in space group Pmna, lies 204 meV per atom above the crystal. Its unrelaxed path's barrier is 362 meV per atom. By that route the polarisation would be 104 μC/cm² along −c, since other atoms end in other places, and so more or less charge is carried across the crystal.", "The search went on to far references, which take a large shear, or a shift of over 1.2 Å for some atom or 0.56 Å as a root mean square. Their paths' values are printed only for comparison, since a real crystal may well not switch by so long a route.", "A far one, in space group Pmma, lies 170 meV per atom above the crystal. Its unrelaxed path's barrier is 234 meV per atom, and it carries 63.2 μC/cm².", "A far one, in space group P2_1/c, lies 34.1 meV per atom above the crystal. Its unrelaxed path's barrier is 750 meV per atom, and it carries 7.6 μC/cm².", "The remaining notes are on the crystal's structure and ground state.", "The crystal lies 61 meV per atom above another structure of this formula, a measured one (COD 1532721) in space group Pnna.", "Without spin–orbit coupling, a wide gap in r²SCAN of an oxide of Bi is typically within about 10% of the measured edge of absorption."]}, "run_times": {"this_property": ["r²SCAN relaxation, 10 runs (12 atoms): from 9 s (54 k-points, 2 steps) to 25 s (54 k-points, 12 steps) on 4 vCPUs (AMD EPYC), summing to 2.5 min.", "r²SCAN relaxation (12 atoms, 250 k-points, 2 steps): 7 s on 16 vCPUs (AMD EPYC).", "r²SCAN single point, 4 runs (12 atoms): from 13 s (250 k-points) to 17 s (252 k-points) on 4 vCPUs (AMD EPYC), summing to 58 s.", "r²SCAN single point with band energies, 11 runs (12 atoms): from 7 s (54 k-points, bands at 17 k-points) to 19 s (60 k-points, bands at 98 k-points) on 4 vCPUs (AMD EPYC), summing to 2.1 min.", "r²SCAN single point with Berry-phase polarisation (12 atoms, 5×5×5 k-mesh): 20 s on 4 vCPUs (AMD EPYC).", "r²SCAN single point with Berry-phase polarisation, 44 runs (12 atoms): from 10 s (5×5×5 k-mesh) to 34 s (294 k-points) on 4 vCPUs (AMD EPYC), summing to 17 min.", "The learned potential PET-OMat, screening of polarisation-switching paths (12 atoms, 4 paths): 18 s on 4 vCPUs (AMD EPYC).", "Together these used 94 vCPU-minutes."]}}